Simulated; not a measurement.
{"formula": "Zn3Cr4(PO4)6", "space_group": "P-1", "property": "effective masses", "method": {"name": "r²SCAN+U without spin–orbit coupling or phonons, as the bare bands' conductivity masses, averaged over each edge's carriers at 300 K", "program": "The DFT code and BoltzTraP2 26.3.1"}, "notes": ["A carrier's mass is the harmonic mean over directions.", "The distance to the next band is the least at one k-point, among the states within 0.1 eV of the edge.", "The moments are held in their order, which a real crystal may have lost at 300 K. Another order, even of nearly the same energy, can halve or double a heavy mass.", "Values are capped at 50 mₑ. A heavier mass is only rough, and the interpolation's noise can make it far too light.", "These masses can depend strongly on the U, and with the same U two codes differed by a quarter in one of our tests. Real carriers in such a crystal may hop as small polarons, which are left out.", "The remaining notes are on the crystal's structure and ground state.", "In our tests on oxides, the gap in r²SCAN with a U missed measured ones by 0.5 eV on average, and was about as often too wide as too narrow.", "r²SCAN+U can choose the wrong magnetic order, or give one to a crystal that really has none."], "caution": "Some of these results are doubtful; see the notes after them.", "values": {"electron_mass_mₑ": 5.3, "electron_masses_by_direction_mₑ": {"along a": 2.0, "at 13° from [111]": 17, "at 9° from [01−1]": "over 50"}, "electron_density_of_states_mass_mₑ": 6.5, "effective_density_of_conduction_states_at_300_K_per_cm3": 4.2e+20, "distance_to_the_next_conduction_band_of_its_spin_eV": 0.0, "hole_mass_mₑ": 7.0, "hole_masses_by_direction_mₑ": {"along a": 2.4, "at 11° from [111]": "over 50", "at 7° from [01−1]": "over 50"}, "hole_density_of_states_mass_mₑ": 7.8, "effective_density_of_valence_states_at_300_K_per_cm3": 5.5e+20, "distance_to_the_next_valence_band_of_its_spin_eV": 0.02}, "structure": {"cell": {"a": 6.293, "b": 7.837, "c": 9.277, "alpha": 105.43, "beta": 108.04, "gamma": 101.44}, "sites": [["Zn", "1a", 0, 0, 0], ["Zn", "2i", 0.2907, 0.8138, 0.2951], ["Cr", "2i", 0.0489, 0.7149, 0.5228], ["Cr", "2i", 0.3819, 0.4582, 0.1089], ["P", "2i", 0.0939, 0.5977, 0.8342], ["P", "2i", 0.2247, 0.1468, 0.7654], ["P", "2i", 0.3942, 0.2347, 0.3679], ["O", "2i", 0.0132, 0.187, 0.6554], ["O", "2i", 0.0718, 0.549, 0.6552], ["O", "2i", 0.1204, 0.5333, 0.1589], ["O", "2i", 0.1177, 0.7952, 0.9165], ["O", "2i", 0.2092, 0.9457, 0.702], ["O", "2i", 0.2234, 0.2003, 0.9393], ["O", "2i", 0.2472, 0.2865, 0.4642], ["O", "2i", 0.2745, 0.0356, 0.2397], ["O", "2i", 0.3151, 0.5445, 0.9194], ["O", "2i", 0.3677, 0.7564, 0.5051], ["O", "2i", 0.4473, 0.368, 0.2826], ["O", "2i", 0.4552, 0.2678, 0.7683]], "relaxed_in": "r²SCAN+U (U = 1 eV on Cr)", "starting_structure": "a calculated one from the Open Quantum Materials Database"}, "ground_state": {"method": "r²SCAN+U", "program": "dft", "energy_above_hull_meV_per_atom": 0, "magnetic_order": "antiferromagnetic"}, "notes_on_the_results": {"notes": ["Electrons: 1.99 mₑ along a, 17.3 at 13° from [111] and 200 at 9° from [01−1], with a harmonic mean of 5.30. Their density-of-states mass, with all bands and valleys, is 6.55 mₑ. At the edge's own wavevector, the next band of its spin lies 0.03 eV higher. Among the states within 0.1 eV of the edge, that vertical distance falls to zero.", "Holes: 2.39 mₑ along a, 160 at 11° from [111] and 1500 at 7° from [01−1], with a harmonic mean of 7.05. Their density-of-states mass, with all bands and valleys, is 7.81 mₑ. At the edge's own wavevector, the next band of its spin lies 0.04 eV lower. Among the states within 0.1 eV of the edge, that vertical distance falls to about 0.02 eV.", "The magnetic cell is twice as large as the crystal's primitive cell. That folds the bands, so the next band can be the same one, brought from another wavevector."], "on_the_method": {"known_error": "We have no test on magnets or on bands as narrow as its electrons' and holes', whose masses depend strongly on the functional and the U, and whose real carriers often hop as small polarons."}}, "run_times": {"this_property": ["r²SCAN+U single point with band energies, 7 runs (74 atoms, 48 k-points, spin-polarised): from 84 s (bands at 43 k-points) to 8.3 min (bands at 160 k-points) on 16 vCPUs, summing to 34 min.", "BoltzTraP2, band interpolation and Boltzmann transport (74 atoms, 26 bands, 302 irreducible k-points): 4 s on 4 vCPUs (AMD EPYC).", "Together these used 9.0 vCPU-hours."]}}